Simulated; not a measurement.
{"reaction": "[Ru(NH₃)₂(H₂O)₄]³⁺ + NH₃ ⇌ [Ru(NH₃)₃(H₂O)₃]³⁺ + H₂O", "what": "Binding of NH₃, to give Ru(III) with 3 × ammonia, at a net charge of +3", "ligand": {"name": "ammonia", "as_a_neutral_molecule": "NH₃", "SMILES_without_its_movable_protons,_and_with_its_donors_numbered": "[NH3:1]"}, "about": "An equilibrium in water at 25 °C and infinite dilution, of the sort that decides what wet etches, cleans and polishes dissolve and keep in solution. A complex here has one central atom, and is given in its lowest form found, with whatever number of bound waters that has. Ions and ligands are crossed to fill series, so many of these species would really precipitate, polymerise or react further, or form too slowly to be seen, and none of that is considered.", "series": ["Binding of NH₃, to give M(III) with 3 × ammonia, at a net charge of +3", "Binding of L, with a charge of 0, to give Ru(III) with 3 × L, at a net charge of +3", "Binding of NH₃, to give Ru(III) with n × ammonia, at a net charge of +3"], "method": {"solvent": "There are two models of the water, both inside a continuum. The fuller one gives each solute 12 explicit outer waters, beyond any that are bound to its centre. The other has no outer waters. The continuum has no hydrogen bonds, and hydrates small or highly charged ions too weakly, so without outer waters a reaction that neutralises charge is often too favourable by many powers of ten.", "structures": "The learned potential OrbMol-v2, with a cheap continuum and corrections from DFT, searched the number of bound waters, the donors, the protons' places, the shape and the conformation. The lowest forms were then relaxed in B3LYP-D4 by PySCF, in C-PCM water with SMD's radii, with def2-SVP on H to F, def2-TZVP on heavier atoms (less the main groups' f functions), and diffuse functions on N, chalcogens and halogens. They were ranked by their free energy in ωB97M-V, the main method, less 8 kJ/mol for each bound water, which is our estimate of its gain from outer waters. The lowest was given outer waters, as were any close second and any likely form with one or two more bound waters, which may last only among outer ones. The lowest of those was then taken, by that method and the potential's vibrations, or by DFT's own where those were in doubt. It's used in every method. The model with no outer waters uses the form from which that cluster was begun, which needn't be its own lowest. Except under its clusters, a species is described below as it is with no outer waters.", "outer_waters": "The learned potential searched about 250 arrangements of the outer waters on that form, and B3LYP-D4 relaxed the whole of the likeliest cluster in which the solute keeps its protons and ligands. Its vibrations are from one-sided differences of DFT's forces, less the potential's estimate of their anharmonic error. A solute X has the chemical potential of X(H₂O)₁₂, less that of (H₂O)₁₂ at a twelfth of the liquid's concentration. One minimum so stands for the liquid's many arrangements. Bound waters may come off as it relaxes, which leaves more than 12 outer ones, and those further ones are subtracted at water's own chemical potential. The solute's conformation isn't searched again among the waters, so it may keep an inner hydrogen bond that they would really open. A free ligand, or an ion with only water's ligands, usually has the mean of two or three independent searches. Any CCSD(T) value with outer waters is ωB97M-V's, plus what CCSD(T) changes in the reaction without them, in which each proton is for this counted as H₃O⁺ less H₂O. There is none if a species has another form among the waters.", "free_energies": "All methods share the terms for nuclear motion: a rigid rotor with B3LYP-D4's unscaled harmonic vibrations, from differences of its forces, with Grimme's free-rotor entropy for modes under about 100 cm⁻¹. Small imaginary wavenumbers, which waters' nearly free turns often give, count as real. The terms include the spin's multiplicity and the symmetry number, which for a complex and its clusters is that of its donors on the nearest ideal polyhedron, halved if it's chiral and its ligand isn't. A linear complex has the whole molecule's, if that is larger. Other forms, conformers and orbital degeneracy aren't counted. Solutes are at 1 mol/L, and water is the pure liquid.", "energies": "Final energies are single points by PySCF, in the def2-TZVPD basis with density fitting, in SMD's continuum of water at 25 °C, with SMD18's radii for Br and I and at least 2 Å for each metal. Elements past Kr have def2's scalar-relativistic core potentials, and there is no other relativity, no spin–orbit coupling and no counterpoise correction. The second continuum is C-PCM, with 1.2 times the van der Waals radii (1.32 Å for H, and at least 2.4 Å for metals) and no surface tensions. The values in a vacuum are on the same structures. There most ions with two or more negative charges don't bind their last electrons, which only the basis holds in. Open shells are unrestricted. Several fillings of the centre's open shell were tried where its levels lie close.", "water": "With outer waters, a water molecule's chemical potential is the step from (H₂O)₁₂ to (H₂O)₁₃, by the means of about 16 searches of each. Without them, it's that of one molecule in the continuum, at 55.34 mol/L.", "properties": "Charges, spins and Wiberg's bond orders are of ωB97M-V's orbitals in SMD, in intrinsic atomic orbitals that are built on the free atoms' Hartree–Fock orbitals. The frontier levels are that calculation's too, where the lowest empty one is often a diffuse state, and the dipole is about the centre of mass.", "tests": "Of 464 species that were searched again with twice the starts, 13 came out over 14 kJ/mol lower with outer waters, which is 2.5 powers of ten in a constant, and 13 as much higher. The largest fall was 25 kJ/mol. Of 925 searches of outer waters on ions that had several, 1 ended over 25 kJ/mol above their middle one, or the lower of two. Such a stray is left out, but wouldn't be noticed in a complex with a ligand, which nearly always has only one. In 189 reactions with no outer waters, ωB97M-V/def2-QZVPPD was 2.9 kJ/mol from the main method on average (4.2% of their free energies' mean size). In 189 reactions with no outer waters, ωB97M-V by Psi4 was 0.9 kJ/mol from the main method on average (1.3% of their free energies' mean size).", "runs": "The runs below include those on rival forms, whose warnings needn't apply to the forms that are used."}, "results": [{"model": "with 12 outer waters", "equation": "[Ru(NH₃)₂(H₂O)₄]³⁺ + NH₃ ⇌ [Ru(NH₃)₃(H₂O)₃]³⁺ + H₂O", "known_error": "Against 553 binding constants that were measured, or follow from measured constants, ωB97M-V's values with 12 outer waters were 2.5 powers of ten off on average (50% of their mean size), with a mean error of +1.8. The other methods' average misses were: PBE0-D3(BJ) 3.3, r²SCAN-D4 2.9, CCSD(T) 2.5 (on 131). Between like-charged cases that differ only in the ion or the ligand, the 2741 changes were off by 67% of their measured mean size, and 92% of the 1754 of a power of ten or more had the right sign. Within one oxidation state, the 2708 changes were off by 67% of their measured mean size, and 92% of the 1736 of a power of ten or more had the right sign. The check of ωB97M-V, whose marks were 2 powers of ten, 50% and 85%, was missed. For the 270 with a ligand that we class, like this one, as binding by one donor, the mean error was +0.3, with a standard deviation of 1.9. For the 23 with this ligand, the mean error was +1.3, with a standard deviation of 1.1. Too few have this case's charges or this ion to give an error for those.", "scatter": "Independent searches of one solute's outer waters scatter by about 6 kJ/mol, which here is a standard deviation of about 1.5 in the value.", "log₁₀ K of binding": {"ωB97M-V": 6.1, "PBE0-D3(BJ)": 5.3, "r²SCAN-D4": 4.2}, "agreement": "The 3 methods agree in sign, and span 1.9, or 31% of ωB97M-V's value. They share the structures and the model of the water, whose errors aren't in that spread."}, {"model": "with no outer waters", "equation": "[Ru(NH₃)₂(H₂O)₄]³⁺ + NH₃ ⇌ [Ru(NH₃)₃(H₂O)₃]³⁺ + H₂O", "known_error": "Against 553 binding constants that were measured, or follow from measured constants, ωB97M-V's values with no outer waters were 9.3 powers of ten off on average (185% of their mean size), with a mean error of +9.3. The other methods' average misses were: PBE0-D3(BJ) 10.0, r²SCAN-D4 10.1, LC-ωPBE-D3(BJ) 10.4, CCSD(T) 9.1 (on 188). Between like-charged cases that differ only in the ion or the ligand, the 2741 changes were off by 121% of their measured mean size, and 93% of the 1754 of a power of ten or more had the right sign. Within one oxidation state, the 2708 changes were off by 120% of their measured mean size, and 93% of the 1736 of a power of ten or more had the right sign. The check of ωB97M-V, whose marks were 2 powers of ten, 50% and 85%, was missed. For the 270 with a ligand that we class, like this one, as binding by one donor, the mean error was +6.9, with a standard deviation of 5.1. For the 23 with this ligand, the mean error was +3.0, with a standard deviation of 1.5. Too few have this case's charges or this ion to give an error for those.", "log₁₀ K of binding": {"ωB97M-V": 9.8, "PBE0-D3(BJ)": 10.9, "r²SCAN-D4": 10.1, "LC-ωPBE-D3(BJ)": 10.8}, "agreement": "The 4 methods agree in sign, and span 1.1, or 11% of ωB97M-V's value. They share the structures and the model of the water, whose errors aren't in that spread.", "in_another_continuum": {"ωB97M-V in C-PCM": 10.9}}], "free_energy's_parts_kJ_per_mol": {"ωB97M-V energy in a vacuum": -82.7, "ωB97M-V SMD solvation": 13.5, "B3LYP-D4 nuclear motion, with spin and symmetry": 13.2, "total with no outer waters": -55.9, "ωB97M-V change to the model with outer waters": 21.3, "total with 12 outer waters": -34.6}, "species": [{"species": "[Ru(NH₃)₂(H₂O)₄]³⁺", "spin": "doublet", "spins_tried": ["doublet"], "ωB97M-V_⟨S²⟩": 0.754, "coordination_number": 6, "shape": "octahedral", "opposite_each_other": ["H₂O and H₂O", "H₂O and NH₃", "H₂O and NH₃"], "bonds_to_the_centre": [{"donor": "NH₃", "B3LYP-D4_lengths_Å": [2.069, 2.07], "ωB97M-V_bond_orders": [0.5, 0.5]}, {"donor": "H₂O", "B3LYP-D4_lengths_Å": [2.03, 2.03, 2.115, 2.116], "ωB97M-V_bond_orders": [0.41, 0.41, 0.3, 0.3]}], "ωB97M-V_charges_e": {"Ru": 1.37, "NH₃, on average": 0.35, "H₂O, on average": 0.23}, "ωB97M-V_spin_on_the_centre": 0.96, "most_positive_proton": {"on": "O", "ωB97M-V_charge_e": 0.458, "B3LYP-D4_bond_length_Å": 0.974}, "ωB97M-V_levels_eV": {"highest filled": -10.529, "lowest empty": -1.601}, "ωB97M-V_dipole_D": 3.51, "ωB97M-V_SMD_solvation_energy_kJ_per_mol": -1910.9, "B3LYP-D4_zero_point_energy_kJ_per_mol": 479.2, "symmetry_number": 2, "searched": {"relaxations by the learned potential": 528, "constitutions ranked by DFT": 8, "forms that DFT began to relax": 14}, "its_clusters_with_outer_waters": [{"hydrogen_bonds_given_to_the_outer_waters": 12, "hydrogen_bonds_taken_from_them": 1, "ωB97M-V_charge_on_them_e": 0.76, "B3LYP-D4_bonds_to_the_centre_Å": {"NH₃": [2.076, 2.085], "H₂O": [2.017, 2.029, 2.074, 2.164]}, "ωB97M-V_chemical_potential_less_that_with_no_outer_waters_kJ_per_mol": -71.1}]}, {"species": "NH₃", "spin": "singlet", "most_positive_proton": {"on": "N", "ωB97M-V_charge_e": 0.304, "B3LYP-D4_bond_length_Å": 1.023}, "ωB97M-V_most_negative_donor's_charge_e": -0.91, "ωB97M-V_levels_eV": {"highest filled": -10.225, "lowest empty": 1.528}, "ωB97M-V_dipole_D": 2.06, "ωB97M-V_SMD_solvation_energy_kJ_per_mol": -13.8, "B3LYP-D4_zero_point_energy_kJ_per_mol": 88.7, "symmetry_number": 3, "searched": {"relaxations by the learned potential": 88, "constitutions ranked by DFT": 1, "forms that DFT began to relax": 1}, "its_clusters_with_outer_waters": [{"hydrogen_bonds_given_to_the_outer_waters": 0, "hydrogen_bonds_taken_from_them": 1, "ωB97M-V_charge_on_them_e": -0.11, "ωB97M-V_chemical_potential_less_that_with_no_outer_waters_kJ_per_mol": 13.4}, {"hydrogen_bonds_given_to_the_outer_waters": 0, "hydrogen_bonds_taken_from_them": 1, "ωB97M-V_charge_on_them_e": -0.12, "ωB97M-V_chemical_potential_less_that_with_no_outer_waters_kJ_per_mol": 7.4}, {"hydrogen_bonds_given_to_the_outer_waters": 1, "hydrogen_bonds_taken_from_them": 1, "ωB97M-V_charge_on_them_e": -0.1, "ωB97M-V_chemical_potential_less_that_with_no_outer_waters_kJ_per_mol": 12.0}]}, {"species": "[Ru(NH₃)₃(H₂O)₃]³⁺", "spin": "doublet", "spins_tried": ["doublet"], "ωB97M-V_⟨S²⟩": 0.754, "coordination_number": 6, "shape": "octahedral", "opposite_each_other": ["H₂O and NH₃", "H₂O and NH₃", "H₂O and NH₃"], "bonds_to_the_centre": [{"donor": "NH₃", "B3LYP-D4_lengths_Å": [2.071, 2.074, 2.074], "ωB97M-V_bond_orders": [0.5, 0.49, 0.49]}, {"donor": "H₂O", "B3LYP-D4_lengths_Å": [2.08, 2.104, 2.116], "ωB97M-V_bond_orders": [0.33, 0.31, 0.3]}], "ωB97M-V_charges_e": {"Ru": 1.33, "NH₃, on average": 0.34, "H₂O, on average": 0.21}, "ωB97M-V_spin_on_the_centre": 0.99, "most_positive_proton": {"on": "O", "ωB97M-V_charge_e": 0.452, "B3LYP-D4_bond_length_Å": 0.974}, "ωB97M-V_levels_eV": {"highest filled": -10.303, "lowest empty": -1.591}, "ωB97M-V_dipole_D": 3.96, "ωB97M-V_SMD_solvation_energy_kJ_per_mol": -1880.4, "B3LYP-D4_zero_point_energy_kJ_per_mol": 515.1, "symmetry_number": 3, "searched": {"relaxations by the learned potential": 528, "constitutions ranked by DFT": 8, "forms that DFT began to relax": 14}, "B3LYP-D4_harmonic_wavenumbers_cm⁻¹": "54i 88 114 126 135 152 174 176 192 203 204 220 227 259 262 360 379 408 475 487 494 499 510 553 725 746 749 768 786 810 826 830 870 1322 1326 1346 1571 1576 1578 1582 1585 1596 1599 1616 1646 3419 3420 3424 3517 3519 3522 3527 3527 3527 3706 3715 3720 3784 3790 3794", "B3LYP-D4_atoms_Å": "Ru 0.000 0.000 0.000; N 0.959 1.759 0.536; H 0.789 1.970 1.527; H 1.978 1.720 0.423; H 0.631 2.570 0.000; N 0.487 0.378 -1.977; H 0.513 -0.498 -2.512; H 1.404 0.821 -2.104; H -0.205 0.980 -2.437; N 1.755 -1.055 0.329; H 1.841 -1.360 1.305; H 2.607 -0.527 0.107; H 1.785 -1.905 -0.246; O -0.943 -1.762 -0.577; O -1.828 1.016 -0.323; O -0.550 -0.400 1.991; H 0.105 -0.255 2.697; H -1.794 1.893 -0.743; H -1.022 -2.472 0.085; H -1.387 -0.015 2.305; H -1.806 -1.681 -1.019; H -2.406 1.112 0.454", "its_clusters_with_outer_waters": [{"hydrogen_bonds_given_to_the_outer_waters": 12, "hydrogen_bonds_taken_from_them": 0, "ωB97M-V_charge_on_them_e": 0.7, "B3LYP-D4_bonds_to_the_centre_Å": {"NH₃": [2.083, 2.084, 2.09], "H₂O": [2.046, 2.074, 2.138]}, "ωB97M-V_chemical_potential_less_that_with_no_outer_waters_kJ_per_mol": -47.8}], "the_first_cluster's_B3LYP-D4_atoms_Å": "Ru 0.000 0.000 0.000; N 1.011 1.773 -0.420; H 1.046 2.370 0.412; H 1.980 1.596 -0.718; H 0.542 2.310 -1.160; N 0.802 -0.750 -1.770; H 0.744 -1.771 -1.792; H 1.801 -0.498 -1.840; H 0.345 -0.397 -2.622; N 1.670 -0.731 1.022; H 1.465 -0.824 2.025; H 2.488 -0.122 0.943; H 1.964 -1.650 0.678; O -1.004 -1.755 0.310; O -1.741 0.694 -1.030; O -0.714 0.813 1.769; H -0.457 0.292 2.588; H -1.546 1.454 -1.641; H -0.558 -2.560 0.721; H -1.692 0.977 1.758; H -1.959 -1.735 0.579; H -2.429 0.988 -0.390; O -3.312 1.032 1.179; H -3.627 0.099 1.228; H -4.040 1.599 1.474; O -0.120 0.503 -4.391; H 0.615 0.625 -5.013; H -0.843 0.143 -4.929; O 0.020 -3.330 4.060; H -0.807 -3.669 4.439; H 0.721 -3.692 4.627; O -3.603 -1.685 1.080; H -3.778 -2.175 1.900; H -4.222 -2.053 0.428; O 0.197 -3.821 1.347; H 0.188 -3.712 2.327; H -0.287 -4.662 1.157; O 0.788 0.624 6.161; H 0.145 1.316 6.379; H 1.647 1.075 6.186; O 3.511 0.398 -1.461; H 4.079 0.666 -2.198; H 3.962 -0.381 -1.051; O -0.817 2.544 -2.713; H -0.571 1.915 -3.434; H -1.368 3.226 -3.125; O 0.293 -0.578 3.727; H 0.124 -1.531 3.901; H 0.463 -0.154 4.600; O 2.443 -3.602 -0.220; H 2.065 -3.625 -1.112; H 1.673 -3.735 0.384; O 4.608 -1.860 -0.338; H 4.963 -1.726 0.554; H 3.858 -2.489 -0.223; O -1.150 -6.140 0.801; H -0.648 -6.741 0.228; H -1.979 -5.983 0.321"}], "run_times": ["a search by a learned potential (OrbMol-v2, with a cheap continuum), with single points by B3LYP-D4 in C-PCM water in PySCF, 6 runs (3 to 22 atoms): 18 to 390 s each on 8 vCPUs (AMD EPYC, Intel Xeon).", "relaxation of the likeliest forms by B3LYP-D4 in C-PCM water, in PySCF, 4 runs (21 to 22 atoms): 1,024 to 1,729 s each on 8 vCPUs (AMD EPYC, Intel Xeon).", "a search by a learned potential (OrbMol-v2, with a cheap continuum), with single points and forces by B3LYP-D4 in C-PCM water in PySCF, 2 runs (21 to 22 atoms): 267 to 294 s each on 8 vCPUs (AMD EPYC, Intel Xeon).", "relaxation of the likeliest forms by B3LYP-D4 in C-PCM water, in PySCF, 2 runs (3 to 4 atoms): 17 to 23 s each on 4 vCPUs (AMD EPYC).", "vibrations by B3LYP-D4 in C-PCM water, in PySCF, 2 runs (3 to 4 atoms): 5 to 7 s each on 4 vCPUs (AMD EPYC).", "def2-TZVPD single points in PySCF, in four functionals in SMD water, and in ωB97M-V also in C-PCM and a vacuum, 10 runs (3 to 22 atoms): 11 to 611 s each on 4 vCPUs (AMD EPYC, Intel Xeon).", "vibrations by B3LYP-D4 in C-PCM water, in PySCF, 2 runs (21 to 22 atoms): 468 to 766 s each on 16 vCPUs (AMD EPYC, Intel Xeon).", "a search of outer waters by a learned potential (OrbMol-v2, with a cheap continuum), 5 runs (40 to 58 atoms): 514 to 1,013 s each on 32 vCPUs (AMD EPYC, Intel Xeon).", "relaxation with outer waters by B3LYP-D4 in C-PCM water, in PySCF, 5 runs (40 to 58 atoms): 252 to 1,460 s each on 16 vCPUs (AMD EPYC, Intel Xeon).", "vibrations with outer waters by B3LYP-D4 in C-PCM water, in PySCF, 9 runs (40 to 58 atoms): 763 to 2,641 s each on 32 vCPUs (AMD EPYC, Intel Xeon).", "def2-TZVPD single points in PySCF, in three functionals in SMD water, 2 runs (57 to 58 atoms): 1,636 to 1,907 s each on 16 vCPUs (AMD EPYC).", "def2-TZVPD single points in PySCF, in three functionals in SMD water, 3 runs (40 atoms): 663 to 699 s each on 8 vCPUs (AMD EPYC)."]}